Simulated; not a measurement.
{"formula": "CoNi", "space_group": "I4_1/amd", "property": "plasma frequency and Fermi velocity", "method": {"name": "r²SCAN", "program": "The DFT code and BoltzTraP2 26.3.1", "known_error": "In our tests on 28 metals, its plasma frequencies missed the measured ones by 13% in the median and were mostly too high, most of all in the magnets Fe and FeSn, at 1.7 and 2.6 times the measured."}, "notes": ["BoltzTraP2 interpolated the bands from 399 irreducible k-points. The sums over the Fermi surface are at 300 K, without spin–orbit coupling. The plasma frequency is Drude's, unscreened. All electrons are taken to have one mean free path λ, which isn't calculated. Correlations that make electrons heavier are left out.", "These are the figures of the magnetic order that is given, and can change much with that order.", "The remaining notes are on the crystal's structure and ground state.", "r²SCAN puts the magnetic metals Cr, Fe and Co too low in energy beside many of their compounds, so one that has been made can seem unstable, most of all where that element is among its competing phases.", "r²SCAN can give a metal moments that are too large, or that the real one lacks, and can choose the wrong order."], "structure": {"origin_choice": 2, "cell": {"a": 3.559, "c": 6.71}, "sites": [["Co", "4a", 0, 0.75, 0.125], ["Ni", "4b", 0, 0.25, 0.375]], "relaxed_in": "r²SCAN", "starting_structure": "a calculated one from the Alexandria database"}, "values": {"plasma_frequency_eV": 7.05, "rms_fermi_velocity_1e5_m_per_s": 5.22, "resistivity_times_mean_free_path_1e-16_ohm_m2": 6.58, "lowest_plasma_frequency_eV": 6.93, "highest_plasma_frequency_eV": 7.27, "resistivity_times_mean_free_path_along_best_axis_1e-16_ohm_m2": 6.08, "resistivity_times_mean_free_path_along_worst_axis_1e-16_ohm_m2": 6.86, "spin_polarisation_of_current_percent": 49}, "ground_state": {"method": "r²SCAN", "program": "dft", "energy_above_hull_meV_per_atom": 17, "magnetic_order": "ferromagnetic"}, "notes_on_the_results": {"notes": ["The plasma frequency is 6.93 eV in the ab plane and 7.27 along c, with a root mean square of 7.05.", "The resistivity times λ is 6.86 × 10⁻¹⁶ Ω m² in the ab plane and 6.08 along c, with a harmonic mean of 6.58.", "The mean plasma frequency is 6.08 eV for the majority spin and 3.56 eV for the minority spin, which add in squares. In these sums the two spins have 0.13 and 0.61 states per eV and atom, with root-mean-square velocities of 10.6 and 2.92 × 10⁵ m/s. With one relaxation time, the current's spin polarisation is 49%, in favour of the majority spin.", "The remaining notes are on the crystal's structure and ground state.", "The crystal lies 17 meV per atom above another structure of this formula, one from our own calculations in space group Pmma."]}, "run_times": {"this_property": ["r²SCAN single point with band energies, 3 runs (4 atoms, 5,488 k-points, spin-polarised): from 11 s (bands at 180 k-points) to 22 s (bands at 399 k-points) on 16 vCPUs, summing to 52 s.", "BoltzTraP2, band interpolation and Boltzmann transport, 2 runs (4 atoms, 12 bands): 23 s (399 irreducible k-points) and 24 s (180 irreducible k-points) on 4 vCPUs (Intel Xeon).", "Together these used 17 vCPU-minutes."]}}